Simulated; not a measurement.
{"formula": "Na2Ni(SeO4)2·2H2O", "space_group": "P-1", "property": "dielectric response", "method": {"name": "r²SCAN+U (U = 2.4 eV on Ni) finite displacements for the vibrations and the Born charges, by forces and Berry phases, and HSE06 perturbation theory for the electronic permittivity, at 0 K, in its magnetic order", "program": "dft", "known_error": "In our tests of this method on magnetic insulators in which HSE06 gave a value, most of them with a U, the electronic permittivity was typically 5% from the measured one (12 crystals, whose mean errors reached 10%), and the static one typically 7% (15, many measured at room temperature, whose mean errors reached 21%), but no tested crystal was molecular or hydrogen-bonded."}, "notes": ["Perturbation theory here doesn't take r²SCAN with spin, so the electronic permittivity is HSE06's, on the same structure.", "Harmonic stretches of bonds to H lie several per cent above the real ones.", "Any group that turns in the real crystal, and would add to the static permittivity, is held here in one orientation.", "The indices and the reflectance, at normal incidence, hold well below the gap and above the vibrations, and the polarisability is by Clausius and Mossotti's relation. A single permittivity is a mean over directions, and the single index and the reflectance follow from the mean electronic permittivity. The principal indices are listed lowest first, and the birefringence is their spread.", "Tensors have x along a and y in the plane of a and b, and a Born tensor is that of the atom at its site's listed position, with a row for each direction of the field. An element's sites are numbered in the structure's order.", "The listed frequencies are harmonic, at Γ and transverse, with each degenerate set given once. Stability away from Γ wasn't calculated.", "The remaining notes are on the crystal's structure and ground state.", "In our tests on oxides of divalent Mn or Ni, the gap in r²SCAN with a U was mostly too narrow, by up to 1.8 eV.", "r²SCAN+U can choose the wrong magnetic order, or give one to a crystal that really has none."], "values": {"static_permittivity": 6.83, "electronic_permittivity": 2.67, "ionic_permittivity": 4.16, "refractive_index": 1.63, "principal_refractive_indices": [1.6, 1.641, 1.656], "birefringence": 0.056, "reflectance_below_the_gap": 0.058, "electronic_polarisability_Å3_per_formula_unit": 17.2, "static_permittivity_tensor": [[6.31, -0.24, -0.72], [-0.24, 7.22, 0.34], [-0.72, 0.34, 6.95]], "electronic_permittivity_tensor": [[2.7, 0.02, 0], [0.02, 2.65, 0.09], [0, 0.09, 2.65]], "born_charges_e": [{"site": "Na", "mean": 1.16, "tensor": [[1.13, 0.02, 0], [0, 1.24, -0.1], [-0.08, -0.12, 1.13]]}, {"site": "Ni", "mean": 2.14, "tensor": [[2.66, -0.13, -0.28], [0.05, 1.73, -0.01], [0.09, 0.34, 2.04]]}, {"site": "H1", "mean": 0.71, "tensor": [[0.51, 0.25, 0.01], [0.47, 1.28, -0.22], [0.02, -0.12, 0.33]]}, {"site": "H2", "mean": 0.7, "tensor": [[0.4, -0.03, 0.04], [0, 0.62, 0.51], [0.07, 0.5, 1.08]]}, {"site": "Se", "mean": 3.29, "tensor": [[3.44, 0.13, 0.26], [-0.21, 3.14, 0.51], [-0.12, 0.22, 3.29]]}, {"site": "O1", "mean": -1.21, "tensor": [[-0.89, -0.09, -0.04], [-0.28, -1.42, 0.02], [-0.08, -0.07, -1.33]]}, {"site": "O2", "mean": -1.45, "tensor": [[-2.03, 0, 0.51], [0.11, -1.11, -0.14], [0.45, -0.13, -1.2]]}, {"site": "O3", "mean": -1.56, "tensor": [[-1.07, 0.01, 0.06], [0.09, -2.07, -0.57], [0.18, -0.61, -1.53]]}, {"site": "O4", "mean": -1.27, "tensor": [[-0.99, -0.03, -0.05], [0.03, -1.48, 0.28], [0.04, 0.36, -1.33]]}, {"site": "O5", "mean": -1.45, "tensor": [[-1.83, -0.2, -0.64], [-0.24, -1.07, -0.27], [-0.54, -0.19, -1.45]]}], "infrared_active_frequencies_cm-1": [99, 120, 133, 160, 171, 180, 215, 232, 241, 279, 302, 337, 368, 405, 422, 441, 469, 647, 787, 804, 819, 848, 910, 930, 1641, 3311, 3408], "permittivity_that_each_adds": [0.68, 0.24, 0.39, 0.33, 0.32, 0.39, 0.1, 0.23, 0.07, 0.12, 0.12, 0.04, 0.07, 0.13, 0.12, 0.17, 0.01, 0.06, 0.23, 0.08, 0.13, 0.05, 0.0, 0.03, 0.01, 0.02, 0.03], "other_optical_frequencies_cm-1": [83, 92, 104, 137, 142, 159, 164, 206, 222, 256, 283, 347, 357, 389, 431, 440, 452, 650, 761, 806, 830, 851, 859, 918, 1712, 3302, 3396], "highest_polar_longitudinal_frequency_cm-1": 3474}, "structure": {"cell": {"a": 5.49, "b": 5.918, "c": 7.148, "alpha": 108.65, "beta": 98.62, "gamma": 107.43}, "sites": [["Na", "2i", 0.3408, 0.7164, 0.2499], ["Ni", "1a", 0, 0, 0], ["H", "2i", 0.0835, 0.1523, 0.7053], ["H", "2i", 0.1385, 0.1245, 0.3886], ["Se", "2i", 0.3313, 0.669, 0.761], ["O", "2i", 0.0704, 0.9602, 0.2699], ["O", "2i", 0.0819, 0.6661, 0.8685], ["O", "2i", 0.2849, 0.367, 0.6285], ["O", "2i", 0.3504, 0.834, 0.617], ["O", "2i", 0.3956, 0.226, 0.0494]], "relaxed_in": "r²SCAN+U (U = 2.4 eV on Ni)", "starting_structure": "a measured one from the Crystallography Open Database"}, "ground_state": {"method": "r²SCAN+U", "program": "dft", "energy_above_hull_meV_per_atom": 0, "magnetic_order": "antiferromagnetic"}, "notes_on_the_results": {"notes": ["Of the 4.16 that the ions add to the mean permittivity, 0.68 comes from the vibration at 99 cm⁻¹ (kinetic energy 55% Na and 33% O), 0.39 from that at 180 cm⁻¹ (47% O, 27% Ni and 16% Na) and 0.39 from that at 133 cm⁻¹ (55% Na and 36% O). The polar vibrations' mean frequency, weighted by what each adds and taken over inverse squares, is 162 cm⁻¹.", "The lowest optical vibration's kinetic energy is 47% O, 40% Se and 12% Na, and the highest one's 93% H.", "The structure's symmetry forbids piezoelectricity.", "For comparison, the crystal was relaxed again and calculated wholly in PBEsol, with a U of 6.2 eV on Ni. Its volume there is 0.5% larger. Its gap on the k-mesh is then 3.45 eV. That gives a mean electronic permittivity of 2.93 and a static one of 7.44, with the lowest vibration at 84 cm⁻¹. That relaxation, and any run in PBEsol with phonons or Berry phases, count in this record's times, but not in its values."]}, "run_times": {"this_property": ["r²SCAN+U finite-difference Γ-point phonons with their ground state (38 atoms, 30 k-points, spin-polarised): 18 min on 16 vCPUs (AMD EPYC).", "r²SCAN+U single point with Berry-phase polarisation, 58 runs (38 atoms, 36 k-points, spin-polarised): 12 to 47 s each on 16 vCPUs (AMD EPYC), summing to 31 min.", "HSE06 single point (38 atoms, 8 k-points, spin-polarised): 42 s on 16 vCPUs (AMD EPYC).", "HSE06 DFPT permittivity and Born charges with their ground state (38 atoms, 8 k-points, further k-points of its own for the field's response, spin-polarised): 6.2 min on 32 vCPUs (AMD EPYC).", "PBEsol+U single point, 2 runs (38 atoms, spin-polarised): 11 s (30 k-points) and 27 s (112 k-points) on 16 vCPUs (AMD EPYC).", "PBEsol+U relaxation (38 atoms, 30 k-points, spin-polarised, 7 steps): 26 s on 16 vCPUs (AMD EPYC).", "PBEsol+U single point with band energies, 2 runs (38 atoms, 112 k-points, spin-polarised): 31 s (bands at 29 k-points) and 61 s (bands at 117 k-points) on 16 vCPUs (AMD EPYC).", "PBEsol+U DFPT Γ-point phonons, permittivity and Born charges with their ground state (38 atoms, 24 k-points, further k-points of its own for the field's response, spin-polarised): 3.1 min on 16 vCPUs (AMD EPYC).", "Together these used 18 vCPU-hours."]}}